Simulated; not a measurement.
{"material": "amorphous Si₅₅Li₃₃Y₁₂ oxide", "nominal_atomic_percent": {"Li": 13.5, "O": 59.1, "Si": 22.49, "Y": 4.91}, "how_its_cells_were_made": "The learned potential PET-MAD-S 1.6 cooled 6 melts of about 98 atoms (starting temperature 3900 to 4300 K) at 110 to 120 K/ps, with its pressure corrected to DFT's, to 45% of their starting temperature, and then to 300 K in a few ps. VASP, in r²SCAN+rVV10 without spin, then relaxed each glass's atoms and volume at 0 K. Springs kept the hot anions from pairing. So fast a quench leaves more disorder than a real glass has, and the composition may really crystallise or unmix.", "cell": "Number 3 of 6. One cell's values scatter about the glass's.", "atoms_in_the_cell": {"Li": 14, "O": 59, "Si": 23, "Y": 4}, "structure": {"method": "A learned potential's quench, last relaxed in r²SCAN+rVV10 by our DFT code.", "cubic_cell_side_angstrom": 10.737, "positions_angstrom": {"Li": [[2.36, 8.4, 5.79], [4.6, 4.7, 3.05], [1.0, 6.89, 8.29], [10.28, 3.6, 3.36], [8.61, 10.51, 10.55], [3.6, 8.69, 10.65], [6.98, 6.53, 4.44], [10.56, 1.14, 2.2], [1.32, 3.07, 6.29], [2.34, 2.67, 10.04], [4.69, 3.49, 0.22], [1.23, 3.62, 1.46], [3.75, 8.47, 8.08], [3.29, 0.68, 6.14]], "O": [[2.06, 0.06, 0.99], [3.9, 1.56, 0.02], [2.46, 4.82, 6.01], [4.51, 10.38, 1.92], [6.04, 2.58, 4.73], [8.72, 9.16, 6.59], [4.85, 0.2, 4.57], [2.09, 8.84, 9.51], [6.03, 7.59, 0.71], [7.95, 9.25, 1.31], [2.73, 4.19, 0.35], [3.75, 8.7, 3.82], [2.38, 6.65, 4.02], [2.78, 9.92, 7.13], [1.21, 6.26, 10.13], [7.42, 0.54, 2.74], [4.83, 5.54, 7.0], [7.25, 0.44, 5.61], [8.55, 3.65, 4.12], [10.05, 4.06, 1.23], [0.6, 2.04, 0.33], [2.53, 8.05, 1.53], [6.29, 9.03, 3.39], [6.43, 4.95, 3.52], [6.77, 0.93, 0.11], [3.9, 6.48, 10.4], [9.01, 1.66, 1.02], [7.29, 5.95, 6.19], [0.38, 4.93, 4.44], [2.39, 1.97, 5.2], [0.05, 8.32, 5.16], [0.84, 2.36, 3.04], [10.25, 3.37, 6.75], [6.93, 2.89, 2.18], [8.94, 9.37, 3.73], [5.84, 4.96, 0.84], [6.84, 5.51, 8.79], [0.3, 9.25, 7.68], [7.86, 3.27, 7.86], [2.68, 7.13, 7.22], [5.03, 1.32, 6.9], [10.09, 6.84, 7.17], [8.12, 3.77, 10.45], [6.96, 10.36, 8.04], [6.0, 7.77, 7.68], [2.76, 4.09, 3.55], [7.64, 8.57, 9.63], [9.14, 0.98, 7.39], [5.0, 9.47, 9.38], [10.48, 10.16, 0.04], [2.8, 4.85, 8.57], [3.36, 1.81, 2.62], [1.48, 0.58, 9.06], [5.71, 3.18, 9.37], [0.03, 7.88, 2.52], [8.65, 6.82, 0.62], [4.34, 6.47, 2.34], [9.96, 2.61, 9.26], [8.86, 6.72, 4.02]], "Si": [[7.0, 3.47, 3.79], [6.36, 8.96, 8.7], [5.03, 6.31, 0.84], [9.72, 2.9, 0.12], [3.23, 5.64, 7.2], [0.92, 0.5, 10.61], [3.47, 0.79, 1.37], [2.6, 5.45, 10.11], [3.16, 7.49, 2.86], [7.67, 9.7, 2.84], [7.58, 7.96, 0.39], [6.28, 6.16, 7.39], [2.29, 2.44, 3.69], [8.09, 10.62, 6.86], [9.86, 7.98, 3.81], [4.86, 9.82, 3.41], [10.14, 8.36, 6.68], [7.42, 1.52, 1.43], [1.94, 5.16, 4.49], [7.09, 3.94, 9.17], [9.34, 2.57, 7.77], [1.7, 9.84, 8.31], [5.8, 1.18, 5.51]], "Y": [[8.04, 5.03, 1.65], [0.61, 8.06, 0.51], [9.33, 5.2, 5.75], [5.33, 1.07, 9.12]]}}, "density": {"method": "The volume that VASP's r²SCAN+rVV10 gave after the learned potential's quench.", "known_error": "It was 4% from the measured density (root mean square) in 45 oxide glasses and dense films.", "g_per_cm3": 2.74}, "thermal_conductivity": {"method": "Calculated by the harmonic theory of Allen and Feldman, in r²SCAN+rVV10 without spin, by our plane-wave PAW DFT code. That relaxed the cell's atoms again at its volume, to 0.003 eV/Å, and found its force constants by perturbation theory, at 500 eV and Γ. They were interpolated to 4×4×4 wavevectors, with the long-ranged forces of the Born charges. A mode's diffusivity sums its couplings to the others by the heat flux, and we gave that sum's delta function a Gaussian's standard deviation of 1.4 meV, which is four spacings of the lower half of the modes. The modes have Bose–Einstein statistics, and the structure is frozen at every temperature. Anharmonicity, the long free paths of sound waves, any electrons' heat and a film's interfaces are left out.", "known_error": "It usually reads low, and it failed its check on films. For about 55 bulk oxide glasses at room temperature, it gave a median 0.8 of the measured value, and 0.65 to 1.1 for eight in ten. About a quarter of those were measured as diffusivities, which we multiplied by our own heat capacities. For 19 oxide and nitride films the median was 0.8 too, but that range was 0.5 to 1.6, and it predicted the changes between one laboratory's films no better than assuming none. In–Zn and In–Ga–Zn oxides read 0.45 to 0.75, and no oxide of Hf or Zr could be checked. Other temperatures are nearly unchecked, and the cold values can be much lower still, as Si₃N₄'s was at 100 K.", "at_300_k_w_per_m_k": 0.904, "along_x_y_and_z_at_300_k_w_per_m_k": [0.846, 0.923, 0.943], "by_temperature_w_per_m_k": {"100 K": 0.432, "150 K": 0.612, "200 K": 0.742, "250 K": 0.835, "300 K": 0.904, "400 K": 0.997, "500 K": 1.05, "600 K": 1.09}}, "dielectric_response": {"method": "Perturbation theory in r²SCAN+rVV10 by our DFT code, on a shifted 2×2×2 mesh, with the ions' part from the harmonic modes at Γ. One soft mode can dominate that part in a cell.", "known_error": "These weren't themselves checked against measurements. In 356 oxide cells both constants were a median 2% above those of a method in VASP, whose static constant erred by about 25% against measured oxides. That one was 1.6 to 1.8 times too high for five of nine films with much La or Zr, and only 0.4 to 0.6 of the four highest measured constants, those of Nb₂O₅, SrTa₂O₆, LaLuO₃ and a bismuth borate.", "electronic_dielectric_constant": 2.52, "static_dielectric_constant": 7.48, "mean_born_charges_e": {"Li": 1.06, "O": -1.73, "Si": 3.16, "Y": 3.58}}, "run_times": ["r²SCAN+rVV10 relaxation, perturbation theory with a field and Allen–Feldman sums in our DFT code (100 atoms): 392 s on 16 vCPUs (AMD EPYC)."]}